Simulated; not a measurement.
{"formula": "Sc3Pt4In", "space_group": "Pmma", "property": "orbital make-up of the electronic states", "method": {"name": "r²SCAN, with Löwdin's projections of the states", "program": "our DFT code", "known_error": "In our tests on 61 crystals, our DFT code and VASP agreed within 0.05 eV on a centre and 1 point on a share nine times in ten, but another choice of orbitals often changes a share by 10 to 60% of itself, and typically moves a centre by 0.1 eV, or by 0.3 for an early metal's d and 0.7 for a metal's p."}, "notes": ["Our DFT code projects the states on free atoms' orbitals, made orthogonal by Löwdin's method, and our own script averages over energy, so counts and shares are approximate.", "A shell's centre is the mean energy of the middle 80% of its filled states, over all its element's atoms, and its marks are the means around their 10% and 90% points. Its count includes its share of the bonds, so a formally empty shell has one too.", "Energies are from the Fermi level, and states are counted down to −12 eV, or −17 for Sc 3d, In 5s and In 5p. A shell may have gaps between its marks, so its centre is a mean and needn't be a level. Weight in a distant band can pull a mark far out, and the centre too.", "Densities of states are of both spins, and are converged to about 5%, except beside narrow peaks and in dips. Those at the Fermi level are averaged over about 0.1 eV, so beside a steep edge they take in its tail.", "The rest of the states lies in shells that aren't named, such as most elements' outer s, or in no orbital, as between the atoms. Most metals' empty p shells aren't projected on, so their neighbours' counts and shares take in part of that weight.", "The d shell of Sc is wide enough to take in part of the neighbours' states, so its weight in the filled states and at the Fermi level can be too high.", "These states are calculated without spin–orbit coupling, which would split In 5p and Pt 5d."], "structure": {"cell": {"a": 9.265, "b": 6.573, "c": 4.641}, "sites": [["Sc", "2a", 0, 0, 0], ["Sc", "2e", 0.25, 0, 0.4848], ["Sc", "2f", 0.25, 0.5, 0.4831], ["Pt", "4h", 0, 0.2404, 0.5], ["Pt", "4k", 0.25, 0.2417, 0.9751], ["In", "2b", 0, 0.5, 0]], "relaxed_in": "r²SCAN", "starting_structure": "a calculated one from the Alexandria database"}, "values": {"filled_shells": {"Sc 3d": {"electrons_per_atom": 1.8, "centre_eV": -3.1, "lower_mark_eV": -5.3, "upper_mark_eV": -0.4}, "Pt 5d": {"electrons_per_atom": 9.0, "centre_eV": -3.66, "lower_mark_eV": -5.0, "upper_mark_eV": -2.1}, "In 5s": {"electrons_per_atom": 1.2, "centre_eV": -6.56, "lower_mark_eV": -8.6, "upper_mark_eV": -1.4}, "In 5p": {"electrons_per_atom": 2.4, "centre_eV": -3.89, "lower_mark_eV": -6.4, "upper_mark_eV": -0.6}}, "states_at_the_fermi_level_per_eV_per_atom": 0.45, "mean_states_per_eV_per_atom_in_ranges_from_the_fermi_level": {"−1.5 to 0 eV": 0.43, "−0.3 to 0 eV": 0.47, "0 to 0.3 eV": 0.48, "0 to 1.5 eV": 0.71}, "shares_at_the_fermi_level_percent": {"Sc 3d": 39, "Pt 5d": 26, "In 5p": 10, "In 5s": 2, "the rest": 23}, "states_at_the_fermi_level_per_eV_per_atom_of_its_element": {"Sc 3d": 0.46, "Pt 5d": 0.23, "In 5s": 0.074, "In 5p": 0.35}}, "ground_state": {"method": "r²SCAN", "program": "our DFT code", "energy_above_hull_meV_per_atom": 17, "magnetic_order": "none"}, "notes_on_the_results": {"notes": ["Within 1.5 eV of the Fermi level the density of states, per eV and atom and averaged over about 0.1 eV, is highest (1.18) at the upper end of that range. Within 1.5 eV of the Fermi level it is lowest (0.28) at −1.45 eV.", "The remaining notes are on the crystal's structure and ground state.", "Another structure of this formula, one built by analogy with a form of Sc₃Ir₄In, in space group R-3m, lies 16 meV per atom below the crystal."]}, "run_times": {"this_property": ["Our DFT code, r²SCAN single point with density of states (16 atoms, 192 k-points, 980-point k-mesh for the density of states): 50 s on 16 vCPUs (AMD EPYC)."]}}